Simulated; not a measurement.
{"material": "Au(001) on Si-ended La₂SiO₅(010) (X1 oxyorthosilicate structure)", "family": "metal films on oxides and halides", "design": {"metal": "Au(001)", "substrate": "La2SiO5(010):Si"}, "interface": "Au(001) on Si-ended La₂SiO₅(010) (X1 oxyorthosilicate structure)", "metal_structure": "fcc", "model": "A clean film on a clean face, at 0 K. It is strained to a common cell with at least six of its atoms to a layer, and never to a smaller one or a multiple of that, even where the two lattices match, so it usually meets the face at many different sites. The work of adhesion is the work to part them, or twice the metal's surface energy if that is less. The contact angle follows from it by the Young–Dupré equation.", "method": "r²SCAN+rVV10 with PAW at 450 eV, in the DFT code. The learned potential PET-MAD searched for the face's reconstruction and the film's placing, and DFT relaxed the lowest that it found, with the ceramic's lower half held and the film's outer layers rigid. There is no dipole correction. Each material's crystal and surface energy, and an insulator's band edges, were calculated once beforehand, and aren't among this design's timed runs.", "check_against_measurements": {"summary": "The work of adhesion was compared with published wetting, mostly read at second hand (Harding 1970, Ogino 1973, Li 1992, Gladkikh 2015, and others). Nearly all is of liquid drops, whose works were divided by 0.78, the median ratio of the liquids' measured tensions to the calculated surface energies. On 46 pairs, changes were 0.73 J/m² off, against 0.84 for predicting none, but changes of substrate alone were no better than predicting none, and Fe, Co and Ni on silica came out about 1 J/m² too low. So the least change is supported only for a change of metal. A single contact angle, fitted to all pairs, does better, at 0.60. Pairs that reacted in the laboratory were left out, though some are allowed here, such as Ti on MgO. The angle was not scored, and the height and the barrier are unchecked. Three pairs that were found later, on Y₂O₃ and BaTiO₃, were missed by 0.4 to 0.6 J/m², and leave those figures nearly as they are. Only 16 of the listed crystals were compared, so the rest are unchecked, as are films of Sb, Bi and compounds.", "properties": {"work of adhesion": {"bar": "missed, with an error in a change of 0.73 J/m² where at most 0.45 was allowed, and 73% of signs right where 80% were needed", "least_change_taken_as_resolved": "0.8 J/m²"}}, "failed": {"a work of adhesion's change between two substrates": "an error in a change of 0.68 J/m², against a bar of 0.45 and 0.60 for predicting no change"}}, "warnings": ["This face's ending names its highest atoms, or an ionic crystal's highest cation, which needn't make up its whole outer plane."], "work_of_adhesion_J_per_m2": 0.71, "work_to_part_J_per_m2": 0.71, "work_to_part_before_sides_relax_J_per_m2": 0.83, "work_to_part_by_PET_MAD_J_per_m2": 0.3, "given_back_as_sides_relax_J_per_m2": {"film": 0.03, "ceramic": 0.09}, "contact_angle_degrees": 119, "metal_surface_energy_J_per_m2": 1.39, "ceramic_surface_energy_mean_of_both_faces_J_per_m2": 1.41, "first_layer_above_highest_ceramic_atom_angstrom": 2.05, "first_layer_to_nearest_ceramic_atom": {"Au–La": {"least_angstrom": 3.31, "mean_angstrom": 3.94, "film_atoms": 15, "film_atoms_near_the_least": 5, "near_means_within_angstrom": 0.35}, "Au–O": {"least_angstrom": 2.25, "mean_angstrom": 3.04, "film_atoms": 15, "film_atoms_near_the_least": 4, "near_means_within_angstrom": 0.35}, "Au–Si": {"least_angstrom": 3.08, "mean_angstrom": 3.97, "film_atoms": 15, "film_atoms_near_the_least": 3, "near_means_within_angstrom": 0.35}}, "in_the_top_angstrom_of_a_cell_of_the_bare_face": "4 O and 1 Si", "area_angstrom2": 123.8, "film_principal_strains": [0.0139, -0.0314], "angle_as_laid_between_film_shortest_in_plane_bond_and_face_shortest_repeat_degrees": 38.4, "k_mesh": [3, 2, 1], "electron_barrier_with_HSE06_edges_eV": 3.0, "ceramic_HSE06_gap_on_its_mesh_eV": 6.28, "barrier_range_over_the_middle_atoms_eV": 0.79, "barrier_definition": "The bulk's HSE06 conduction edge, lined up on the electrostatic potential at the slab's middle atoms, less the slab's r²SCAN+rVV10 Fermi level. The range is the span of those atoms' line-ups. That span is between single sites of a thin, relaxed slab, and isn't the mean's error. In 173 test designs the innermost atoms alone moved the mean by at most about 0.25 eV.", "bulk_HSE06_and_r2SCAN_edges_seconds_on_16_CPUs": 377, "crystals": ["La₂SiO₅ is indexed in P21/c, with a = 9.288 Å, b = 7.463 Å, c = 7.031 Å, β = 108.5°, as DFT relaxed it. It started from the Materials Project's entry mp-5152, which PET-MAD relaxed first."], "structure_relaxed_by_PET_MAD": {"cell_angstrom": [[-2.953, 8.806, 0.0], [-14.063, 0.0, 0.0], [0.0, 0.0, 33.67]], "elements": ["La", "La", "O", "O", "O", "O", "La", "La", "O", "O", "O", "O", "La", "La", "O", "O", "O", "O", "La", "La", "Si", "Si", "O", "O", "O", "O", "O", "O", "O", "O", "Si", "Si", "La", "La", "O", "O", "O", "O", "La", "La", "O", "O", "O", "O", "La", "La", "O", "O", "O", "O", "La", "La", "Si", "Si", "O", "O", "O", "O", "O", "O", "O", "O", "Si", "Si", "La", "La", "O", "O", "O", "O", "La", "La", "O", "O", "O", "O", "La", "La", "O", "O", "O", "O", "La", "La", "Si", "Si", "O", "O", "O", "O", "O", "O", "O", "O", "Si", "Si", "La", "La", "O", "O", "O", "O", "La", "La", "O", "O", "O", "O", "La", "La", "O", "O", "O", "O", "La", "La", "Si", "Si", "O", "O", "O", "O", "O", "O", "O", "O", "Si", "Si", "Au", "Au", "Au", "Au", "Au", "Au", "Au", "Au", "Au", "Au", "Au", "Au", "Au", "Au", "Au", "Au", "Au", "Au", "Au", "Au", "Au", "Au", "Au", "Au", "Au", "Au", "Au", "Au", "Au", "Au", "Au", "Au", "Au", "Au", "Au", "Au", "Au", "Au", "Au", "Au", "Au", "Au", "Au", "Au", "Au", "Au", "Au", "Au", "Au", "Au", "Au", "Au", "Au", "Au", "Au", "Au", "Au", "Au", "Au", "Au"], "positions_angstrom": [[-6.801, 4.058, 5.5], [-13.832, 4.058, 5.5], [-4.48, 3.244, 5.532], [-11.511, 3.244, 5.532], [-15.733, 5.214, 5.526], [-8.702, 5.214, 5.526], [-4.678, 1.111, 5.811], [-11.709, 1.111, 5.811], [-5.837, 8.275, 6.487], [-12.868, 8.275, 6.487], [-6.888, 1.628, 5.527], [-13.919, 1.628, 5.527], [-1.074, 1.136, 7.429], [-8.105, 1.136, 7.429], [-5.528, 5.578, 7.096], [-12.559, 5.578, 7.096], [-7.852, 3.433, 7.473], [-14.883, 3.433, 7.473], [-3.097, 4.529, 7.015], [-10.128, 4.529, 7.015], [-5.576, 7.134, 7.601], [-12.607, 7.134, 7.601], [-3.28, 1.999, 7.805], [-10.312, 1.999, 7.805], [-5.646, 1.006, 8.055], [-12.678, 1.006, 8.055], [-4.171, 7.541, 8.376], [-11.202, 7.541, 8.376], [-6.714, 7.122, 8.813], [-13.745, 7.122, 8.813], [-4.465, 1.809, 8.922], [-11.496, 1.809, 8.922], [-6.926, 4.657, 9.191], [-13.957, 4.657, 9.191], [-2.157, 5.478, 9.228], [-9.189, 5.478, 9.228], [-4.848, 3.332, 9.354], [-11.879, 3.332, 9.354], [-8.979, 7.829, 9.542], [-16.01, 7.829, 9.542], [-0.716, 0.836, 10.131], [-7.747, 0.836, 10.131], [-4.158, 0.88, 10.206], [-11.19, 0.88, 10.206], [-5.475, 7.848, 10.911], [-12.507, 7.848, 10.911], [-8.116, 3.371, 11.02], [-15.148, 3.371, 11.02], [-5.642, 5.478, 11.103], [-12.673, 5.478, 11.103], [-3.41, 4.504, 10.999], [-10.441, 4.504, 10.999], [-0.902, 1.794, 11.424], [-7.934, 1.794, 11.424], [-3.276, 7.014, 11.508], [-10.307, 7.014, 11.508], [-7.834, 7.628, 11.762], [-14.865, 7.628, 11.762], [-2.159, 1.211, 12.289], [-9.19, 1.211, 12.289], [-6.705, 1.808, 12.521], [-13.736, 1.808, 12.521], [-9.089, 7.032, 12.609], [-16.12, 7.032, 12.609], [-6.555, 4.364, 13.0], [-13.584, 4.359, 12.996], [-4.298, 3.413, 12.974], [-11.327, 3.409, 12.975], [-1.867, 5.475, 13.036], [-8.9, 5.476, 13.038], [-4.473, 1.016, 13.073], [-11.502, 1.014, 13.079], [-5.964, 7.913, 13.927], [-12.981, 7.904, 13.9], [-9.392, 7.969, 13.872], [-16.427, 7.963, 13.876], [-0.934, 1.173, 14.732], [-7.969, 1.176, 14.728], [-5.181, 5.515, 14.844], [-12.218, 5.503, 14.836], [-7.799, 3.55, 14.773], [-14.831, 3.539, 14.769], [-3.059, 4.203, 14.874], [-10.091, 4.2, 14.884], [-5.555, 7.064, 15.231], [-12.586, 7.057, 15.208], [-3.153, 1.741, 15.399], [-10.192, 1.731, 15.407], [-5.595, 1.24, 15.236], [-12.627, 1.23, 15.245], [-4.383, 7.85, 16.074], [-11.411, 7.838, 16.053], [-6.745, 6.887, 16.36], [-13.78, 6.896, 16.333], [-4.501, 1.713, 16.326], [-11.537, 1.706, 16.34], [-6.74, 4.455, 16.94], [-13.775, 4.45, 16.934], [-2.178, 5.235, 16.84], [-9.234, 5.259, 16.838], [-4.56, 3.211, 16.928], [-11.584, 3.206, 16.945], [-9.009, 7.5, 16.258], [-16.051, 7.487, 16.265], [-14.442, 1.978, 17.072], [-7.464, 1.959, 17.049], [-4.626, 0.574, 17.516], [-11.661, 0.565, 17.529], [-5.274, 7.869, 18.571], [-12.294, 7.878, 18.51], [-7.918, 3.728, 18.877], [-14.886, 3.723, 18.929], [-5.037, 5.587, 18.405], [-12.096, 5.596, 18.394], [-3.267, 4.298, 18.798], [-10.321, 4.343, 18.811], [-14.731, 2.119, 18.663], [-7.73, 2.125, 18.641], [-2.663, 8.014, 18.445], [-9.68, 8.041, 18.441], [-7.372, 8.41, 19.822], [-14.384, 8.289, 19.765], [-2.012, 1.365, 19.102], [-9.026, 1.326, 19.141], [-6.28, 1.659, 19.366], [-13.303, 1.591, 19.41], [-5.561, 0.262, 18.92], [-12.585, 0.202, 18.932], [-7.565, 12.863, 21.829], [-5.841, 10.592, 21.871], [-4.167, 8.202, 21.858], [-5.48, 14.699, 21.779], [-11.577, 13.551, 21.844], [-9.845, 11.242, 21.963], [-8.148, 8.747, 21.97], [-9.24, 15.142, 21.9], [-15.429, 13.981, 21.791], [-13.728, 11.726, 21.872], [-12.003, 9.381, 21.888], [-13.333, 15.795, 21.757], [-3.721, 12.47, 21.877], [-16.067, 10.092, 21.999], [-17.185, 16.264, 21.868], [-7.326, 14.975, 24.019], [-5.622, 12.642, 24.002], [-3.929, 10.284, 24.01], [-2.162, 7.943, 23.957], [-11.287, 15.534, 23.976], [-9.564, 13.203, 24.014], [-7.82, 10.842, 23.974], [-6.113, 8.494, 23.975], [-15.236, 16.151, 23.953], [-13.519, 13.816, 23.996], [-11.805, 11.444, 24.008], [-10.046, 9.073, 23.978], [-17.464, 14.431, 23.959], [-15.752, 12.074, 24.007], [-14.013, 9.676, 23.949], [-7.588, 12.927, 26.12], [-5.863, 10.579, 26.12], [-4.138, 8.23, 26.12], [-5.366, 14.688, 26.12], [-11.535, 13.514, 26.12], [-9.81, 11.166, 26.12], [-8.085, 8.818, 26.12], [-9.313, 15.275, 26.12], [-15.482, 14.101, 26.12], [-13.757, 11.753, 26.12], [-12.032, 9.405, 26.12], [-13.26, 15.862, 26.12], [-3.641, 12.34, 26.12], [-15.979, 9.992, 26.12], [-17.207, 16.449, 26.12], [-7.34, 14.982, 28.17], [-5.615, 12.634, 28.17], [-3.89, 10.285, 28.17], [-2.165, 7.937, 28.17], [-11.286, 15.569, 28.17], [-9.562, 13.221, 28.17], [-7.837, 10.872, 28.17], [-6.112, 8.524, 28.17], [-15.233, 16.156, 28.17], [-13.508, 13.808, 28.17], [-11.784, 11.459, 28.17], [-10.059, 9.111, 28.17], [-17.455, 14.395, 28.17], [-15.73, 12.046, 28.17], [-14.006, 9.698, 28.17]]}, "structure_relaxed_by_DFT": {"cell_angstrom": [[-2.953, 8.806, 0.0], [-14.063, 0.0, 0.0], [0.0, 0.0, 33.67]], "elements": ["La", "La", "O", "O", "O", "O", "La", "La", "O", "O", "O", "O", "La", "La", "O", "O", "O", "O", "La", "La", "Si", "Si", "O", "O", "O", "O", "O", "O", "O", "O", "Si", "Si", "La", "La", "O", "O", "O", "O", "La", "La", "O", "O", "O", "O", "La", "La", "O", "O", "O", "O", "La", "La", "Si", "Si", "O", "O", "O", "O", "O", "O", "O", "O", "Si", "Si", "La", "La", "O", "O", "O", "O", "La", "La", "O", "O", "O", "O", "La", "La", "O", "O", "O", "O", "La", "La", "Si", "Si", "O", "O", "O", "O", "O", "O", "O", "O", "Si", "Si", "La", "La", "O", "O", "O", "O", "La", "La", "O", "O", "O", "O", "La", "La", "O", "O", "O", "O", "La", "La", "Si", "Si", "O", "O", "O", "O", "O", "O", "O", "O", "Si", "Si", "Au", "Au", "Au", "Au", "Au", "Au", "Au", "Au", "Au", "Au", "Au", "Au", "Au", "Au", "Au", "Au", "Au", "Au", "Au", "Au", "Au", "Au", "Au", "Au", "Au", "Au", "Au", "Au", "Au", "Au", "Au", "Au", "Au", "Au", "Au", "Au", "Au", "Au", "Au", "Au", "Au", "Au", "Au", "Au", "Au", "Au", "Au", "Au", "Au", "Au", "Au", "Au", "Au", "Au", "Au", "Au", "Au", "Au", "Au", "Au"], "positions_angstrom": [[-6.801, 4.058, 5.5], [-13.832, 4.058, 5.5], [-4.48, 3.244, 5.532], [-11.511, 3.244, 5.532], [-15.733, 5.214, 5.526], [-8.702, 5.214, 5.526], [-4.678, 1.111, 5.811], [-11.709, 1.111, 5.811], [-5.837, 8.275, 6.487], [-12.868, 8.275, 6.487], [-6.888, 1.628, 5.527], [-13.919, 1.628, 5.527], [-1.074, 1.136, 7.429], [-8.105, 1.136, 7.429], [-5.528, 5.578, 7.096], [-12.559, 5.578, 7.096], [-7.852, 3.433, 7.473], [-14.883, 3.433, 7.473], [-3.097, 4.529, 7.015], [-10.128, 4.529, 7.015], [-5.576, 7.134, 7.601], [-12.607, 7.134, 7.601], [-3.28, 1.999, 7.805], [-10.312, 1.999, 7.805], [-5.646, 1.006, 8.055], [-12.678, 1.006, 8.055], [-4.171, 7.541, 8.376], [-11.202, 7.541, 8.376], [-6.714, 7.122, 8.813], [-13.745, 7.122, 8.813], [-4.465, 1.809, 8.922], [-11.496, 1.809, 8.922], [-6.926, 4.657, 9.191], [-13.957, 4.657, 9.191], [-2.157, 5.478, 9.228], [-9.189, 5.478, 9.228], [-4.848, 3.332, 9.354], [-11.879, 3.332, 9.354], [-8.979, 7.829, 9.542], [-16.01, 7.829, 9.542], [-0.716, 0.836, 10.131], [-7.747, 0.836, 10.131], [-4.158, 0.88, 10.206], [-11.19, 0.88, 10.206], [-5.475, 7.848, 10.911], [-12.507, 7.848, 10.911], [-8.116, 3.371, 11.02], [-15.148, 3.371, 11.02], [-5.642, 5.478, 11.103], [-12.673, 5.478, 11.103], [-3.41, 4.504, 10.999], [-10.441, 4.504, 10.999], [-0.902, 1.794, 11.424], [-7.934, 1.794, 11.424], [-3.276, 7.014, 11.508], [-10.307, 7.014, 11.508], [-7.834, 7.628, 11.762], [-14.865, 7.628, 11.762], [-2.159, 1.211, 12.289], [-9.19, 1.211, 12.289], [-6.705, 1.808, 12.521], [-13.736, 1.808, 12.521], [-9.089, 7.032, 12.609], [-16.12, 7.032, 12.609], [-6.565, 4.349, 12.984], [-13.596, 4.344, 12.976], [-4.3, 3.414, 12.963], [-11.327, 3.409, 12.964], [-1.868, 5.478, 13.058], [-8.901, 5.48, 13.065], [-4.485, 1.012, 13.067], [-11.514, 1.012, 13.071], [-5.967, 7.914, 13.92], [-12.967, 7.897, 13.873], [-9.375, 7.985, 13.871], [-16.412, 7.976, 13.877], [-0.958, 1.16, 14.704], [-7.995, 1.154, 14.7], [-5.195, 5.49, 14.826], [-12.238, 5.47, 14.822], [-7.799, 3.544, 14.799], [-14.836, 3.537, 14.786], [-3.068, 4.194, 14.858], [-10.099, 4.188, 14.869], [-5.563, 7.044, 15.21], [-12.592, 7.033, 15.175], [-3.177, 1.743, 15.379], [-10.22, 1.725, 15.381], [-5.633, 1.248, 15.245], [-12.664, 1.233, 15.25], [-4.384, 7.828, 16.052], [-11.404, 7.803, 16.019], [-6.745, 6.86, 16.348], [-13.783, 6.884, 16.306], [-4.516, 1.708, 16.312], [-11.557, 1.706, 16.324], [-6.783, 4.423, 16.935], [-13.806, 4.427, 16.924], [-2.161, 5.229, 16.832], [-9.208, 5.256, 16.827], [-4.59, 3.199, 16.932], [-11.601, 3.199, 16.945], [-8.985, 7.5, 16.222], [-16.038, 7.484, 16.234], [-14.495, 1.96, 17.107], [-7.574, 1.885, 17.095], [-4.61, 0.557, 17.495], [-11.652, 0.56, 17.516], [-5.287, 7.872, 18.522], [-12.303, 7.885, 18.437], [-7.929, 3.685, 18.917], [-14.88, 3.705, 18.982], [-5.054, 5.589, 18.397], [-12.111, 5.606, 18.386], [-3.271, 4.325, 18.756], [-10.314, 4.388, 18.774], [-14.739, 2.1, 18.702], [-7.734, 2.08, 18.696], [-2.67, 8.0, 18.425], [-9.685, 8.025, 18.414], [-7.373, 8.35, 19.774], [-14.378, 8.252, 19.716], [-1.999, 1.336, 19.199], [-8.959, 1.244, 19.33], [-6.243, 1.638, 19.359], [-13.292, 1.562, 19.419], [-5.556, 0.232, 18.891], [-12.586, 0.179, 18.906], [-7.509, 12.88, 21.797], [-5.792, 10.599, 21.783], [-4.136, 8.192, 21.832], [-5.442, 14.719, 21.748], [-11.545, 13.556, 21.83], [-9.779, 11.26, 21.921], [-8.076, 8.773, 21.931], [-9.201, 15.144, 21.872], [-15.404, 14.048, 21.733], [-13.735, 11.791, 21.841], [-11.964, 9.436, 21.77], [-13.286, 15.826, 21.722], [-3.68, 12.5, 21.804], [-16.047, 10.11, 21.955], [-17.152, 16.323, 21.831], [-7.291, 14.98, 23.958], [-5.585, 12.64, 23.914], [-3.916, 10.292, 23.918], [-2.128, 7.965, 23.883], [-11.268, 15.556, 23.899], [-9.541, 13.208, 23.936], [-7.78, 10.84, 23.894], [-6.082, 8.503, 23.907], [-15.213, 16.193, 23.862], [-13.51, 13.836, 23.936], [-11.787, 11.443, 23.912], [-10.041, 9.094, 23.879], [-17.438, 14.447, 23.88], [-15.749, 12.093, 23.915], [-13.983, 9.7, 23.856], [-7.579, 12.925, 25.983], [-5.854, 10.576, 25.983], [-4.13, 8.228, 25.983], [-5.357, 14.686, 25.983], [-11.526, 13.512, 25.983], [-9.801, 11.164, 25.983], [-8.076, 8.815, 25.983], [-9.304, 15.273, 25.983], [-15.473, 14.099, 25.983], [-13.748, 11.751, 25.983], [-12.023, 9.402, 25.983], [-13.251, 15.86, 25.983], [-3.632, 12.338, 25.983], [-15.97, 9.989, 25.983], [-17.198, 16.447, 25.983], [-7.331, 14.98, 28.033], [-5.606, 12.631, 28.033], [-3.881, 10.283, 28.033], [-2.156, 7.935, 28.033], [-11.278, 15.567, 28.033], [-9.553, 13.218, 28.033], [-7.828, 10.87, 28.033], [-6.103, 8.522, 28.033], [-15.224, 16.154, 28.033], [-13.5, 13.805, 28.033], [-11.775, 11.457, 28.033], [-10.05, 9.109, 28.033], [-17.446, 14.392, 28.033], [-15.722, 12.044, 28.033], [-13.997, 9.696, 28.033]]}, "run_times": ["search of a film's placings with PET-MAD (188 atoms): 155 s on 16 vCPUs (AMD EPYC).", "r²SCAN+rVV10 relaxation of a slab, 5 runs (60 to 188 atoms): 91 to 681 s each on 16 vCPUs (AMD EPYC, Intel Xeon).", "r²SCAN+rVV10 levels of a slab (188 atoms): 342 s on 16 vCPUs (Intel Xeon)."]}